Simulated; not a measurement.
{"formula": "Li3PoO3(OH)", "space_group": "P2_1/m", "property": "effective masses", "method": {"name": "r²SCAN+rVV10 without spin–orbit coupling or phonons, as the bare bands' conductivity masses, averaged over each edge's carriers at 300 K", "program": "The DFT code and BoltzTraP2 26.3.1", "known_error": "Without spin–orbit coupling, masses in compounds of Tl, Pb, Bi, Po or At can be far off, and in our tests on two lead chalcogenides were about four times the measured ones or more."}, "notes": ["The layers lie in the ab plane.", "A carrier's mass is the harmonic mean over directions.", "The distance to the next band is the least at one k-point, among the states within 0.1 eV of the edge.", "Spin–orbit coupling on its heavy atoms can change the masses markedly.", "Coordinates of k are in the reciprocal axes of the conventional cell.", "The remaining notes are on the crystal's structure and ground state.", "Nearly all the compounds of Po from which the hull is built are copies of like elements' compounds, so a missing competing phase is likelier than usual.", "Without spin–orbit coupling, the gap in r²SCAN+rVV10 of a compound of Pb, Bi or Po can be far wider than the real one, as it is in PbTe and Bi₂Te₃.", "With spin–orbit coupling a gap in r²SCAN+rVV10 is usually too narrow, so it needn't be nearer the real one than the gap without."], "structure": {"cell": {"a": 5.493, "b": 6.33, "c": 6.181, "beta": 111.65}, "sites": [["Li", "2e", 0.1973, 0.25, 0.1404], ["Li", "4f", 0.2598, 0.5132, 0.8507], ["Po", "2e", 0.6823, 0.25, 0.6308], ["O", "2e", 0.0672, 0.25, 0.8065], ["O", "2e", 0.9569, 0.25, 0.2986], ["O", "4f", 0.409, 0.512, 0.1991], ["H", "2e", 0.0593, 0.25, 0.4635]], "relaxed_in": "r²SCAN+rVV10", "starting_structure": "a guess, made by putting other elements into another crystal's structure, with its cell estimated from like compounds, by learned potentials and a fit to DFT's volumes"}, "values": {"electron_mass_mₑ": 1.8, "electron_masses_by_direction_mₑ": {"at 2° from the normal to the bc plane": 1.1, "along b": 1.8, "at 2° from c": 4.5}, "electron_mass_within_layers_mₑ": 1.5, "electron_density_of_states_mass_mₑ": 2.7, "effective_density_of_conduction_states_at_300_K_per_cm3": 1.1e+20, "conduction_bottom_at": "zone-boundary point k = (0.5, 0, −0.5)", "distance_to_the_next_conduction_band_eV": 0.08, "hole_mass_mₑ": 2.4, "hole_masses_by_direction_mₑ": {"normal to the ab plane": 1.3, "along a": 3.9, "along b": 4.2}, "hole_mass_within_layers_mₑ": 4.0, "hole_density_of_states_mass_mₑ": 3.0, "effective_density_of_valence_states_at_300_K_per_cm3": 1.3e+20, "valence_top_at": "zone-boundary point k = (0, 0, 0.5)", "distance_to_the_next_valence_band_eV": 0.54}, "ground_state": {"method": "r²SCAN+rVV10", "program": "dft", "energy_above_hull_meV_per_atom": 0, "magnetic_order": "none"}, "run_times": {"this_property": ["r²SCAN+rVV10 single point with band energies, 5 runs (18 atoms, 48 k-points): from 9 s (bands at 87 k-points) to 22 s (bands at 288 k-points) on 16 vCPUs, summing to 75 s.", "r²SCAN+rVV10 single point with band energies (18 atoms, 48 k-points, bands at 1 k-point): 23 s on 4 vCPUs (Intel Xeon).", "BoltzTraP2, band interpolation and Boltzmann transport (18 atoms, 4 bands, 591 irreducible k-points): 9 s on 4 vCPUs (AMD EPYC).", "Together these used 22 vCPU-minutes."]}}